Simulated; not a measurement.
{"formula": "Hf5MnCo4", "space_group": "P4/mmm", "property": "relaxed structure and formation energy", "method": {"name": "r²SCAN", "program": "our DFT code", "known_error": "On magnetic metals in our tests, it missed measured formation enthalpies by 0.08 eV per atom and volumes by 2% on average. Its competing phases and elements may have used any of our builds. Put on one zero, their energies agreed within 0.13 meV per atom in nine of ten, but about one magnetic run in fifty ended in another state."}, "notes": ["A learned potential took the relaxation's first steps, and DFT finished it. No distortion of lower symmetry was looked for, except any that an order of spins or orbitals brings, so the crystal may be unstable against one.", "The values with spin–orbit coupling rest on a further run, with no atom moved and the spins started along c. All the others leave it out. In our tests on six compounds, our DFT code and VASP differed by 0.01 eV per atom on average in the coupling's effect on the formation energy.", "The hull is built from a list of measured and predicted phases of these elements, in the same method. Most of those were relaxed by a learned potential and then loosely by DFT, which in a few left the potential's cell as it was.", "In our tests the cohesive energies of 22 transition metals missed by 0.4 eV per atom on average, and a compound carries its elements' errors in proportion.", "The states at the Fermi level are averaged over about 0.1 eV.", "A label such as Hf1 counts that element's sites, in the structure's order.", "The formation energy is relative to hcp Hf, antiferromagnetic δ-Mn (lower in r²SCAN than its usual form) and ferromagnetic fcc Co (lower in r²SCAN than its usual form).", "Our list of phases has no other structure of this formula, so none was compared.", "r²SCAN puts the magnetic metals Cr, Fe and Co too low in energy beside many of their compounds, so one that has been made can seem unstable, most of all where that element is among its competing phases. In our tests, the formation energies of CoSb, Co₂P, Zr₂Co, HfCo₂, FeGe, FeSi and Cr₃Si lay about 0.1 to 0.2 eV per atom above measured ones, but those of Pt's alloys with Cr or Fe (CrPt₃, FePt, FePt₃ and Fe₃Pt) lay about as far below.", "r²SCAN can give a metal moments that are too large, or that the real one lacks, and can choose the wrong order."], "structure": {"cell": {"a": 3.16, "c": 15.821}, "sites": [["Hf", "1a", 0, 0, 0], ["Hf", "2g", 0, 0, 0.2009], ["Hf", "2g", 0, 0, 0.403], ["Mn", "1d", 0.5, 0.5, 0.5], ["Co", "2h", 0.5, 0.5, 0.0999], ["Co", "2h", 0.5, 0.5, 0.2989]], "relaxed_in": "r²SCAN", "before_relaxation": {"source": "a calculated one from the Alexandria database", "space_group": "P4/mmm", "cell": {"a": 3.161, "c": 15.699}, "sites": [["Hf", "1a", 0, 0, 0], ["Hf", "2g", 0, 0, 0.2014], ["Hf", "2g", 0, 0, 0.402], ["Mn", "1d", 0.5, 0.5, 0.5], ["Co", "2h", 0.5, 0.5, 0.1014], ["Co", "2h", 0.5, 0.5, 0.2984]]}}, "values": {"formation_energy_eV_per_atom": -0.331, "energy_above_hull_meV_per_atom": 27, "cohesive_energy_eV_per_atom": 5.73, "band_gap_eV": 0.0, "states_at_fermi_level_per_eV_per_atom": 0.45, "unenhanced_sommerfeld_coefficient_mJ_per_K2_per_mol_of_atoms": 1.07, "density_g_per_cm3": 12.44, "volume_Å3_per_atom": 15.79, "magnetic_order": "ferrimagnetic", "kind_of_order_is_decided_in_this_method": true, "net_moment_μB_per_formula_unit": 3.21, "formation_energy_with_spin_orbit_eV_per_atom": -0.343, "band_gap_with_spin_orbit_eV": 0.0, "states_at_fermi_level_with_spin_orbit_per_eV_per_atom": 0.45, "dimensions_of_bonding": 3, "is_polar": false, "nearest_neighbours_Å": {"Hf–Mn": 2.71, "Hf–Co": 2.72}, "neighbours": {"Hf1": "8 Co at 2.74 Å and 6 Hf (4 at 3.16 and 2 at 3.18 Å)", "Hf2": "8 Co (4 at 2.72 and 4 at 2.75 Å) and 6 Hf (4 at 3.16, 1 at 3.18 and 1 at 3.20 Å)", "Hf3": "4 Mn at 2.71 Å, 4 Co at 2.78 Å and 6 Hf (1 at 3.07, 4 at 3.16 and 1 at 3.20 Å)", "Mn": "8 Hf at 2.71 Å, 4 Mn at 3.16 Å and 2 Co at 3.18 Å", "Co1": "8 Hf (4 at 2.74 and 4 at 2.75 Å) and 6 Co (1 at 3.15 and 5 at 3.16 Å)", "Co2": "8 Hf (4 at 2.72 and 4 at 2.78 Å), 5 Co (1 at 3.15 and 4 at 3.16 Å) and 1 Mn at 3.18 Å"}, "lowest_mixture_of_other_formulas": [{"formula": "HfCo", "space_group": "Pm-3m", "share_of_atoms": 0.8, "formation_energy_eV_per_atom": -0.412, "structure_is_from": "the Materials Project"}, {"formula": "HfMn2", "space_group": "P6_3/mmc", "share_of_atoms": 0.15, "formation_energy_eV_per_atom": -0.192, "structure_is_from": "the Materials Project"}, {"formula": "Hf", "share_of_atoms": 0.05}], "energy_above_that_mixture_meV_per_atom": 27}, "notes_on_the_results": {"notes": ["The relaxed crystal is itself among the listed phases, one from Alexandria."]}, "run_times": {"relaxation_and_ground_state": ["The learned potential PET-OMat, first guess at the structure, which DFT may not use (10 atoms): 10 s on 4 vCPUs (AMD EPYC).", "Our DFT code, r²SCAN single point, 10 runs (10 atoms): from 25 s (256 k-points, light settings) to 58 s (512 k-points, spin-polarised) on 4 vCPUs (Intel Xeon), summing to 6.5 min.", "Our DFT code, r²SCAN single point, 25 runs (spin-polarised): from 12 s (20 atoms, 128 k-points, light settings) to 2.0 min (40 atoms, 144 k-points) on 16 vCPUs, summing to 14 min.", "Our DFT code, r²SCAN relaxation, 5 runs (spin-polarised): from 21 s (10 atoms, 288 k-points, 5 steps) to 2.0 min (20 atoms, 144 k-points, 5 steps) on 16 vCPUs (AMD EPYC), summing to 6.0 min.", "Our DFT code, r²SCAN single point (10 atoms, 256 k-points, spin-polarised, light settings): 64 s on 4 vCPUs (Intel Xeon).", "Our DFT code, r²SCAN single point, 2 runs (20 atoms, 128 k-points, spin-polarised, light settings): 4.2 to 6.0 min each on 16 vCPUs (AMD EPYC).", "Our DFT code, r²SCAN single point with band energies (10 atoms, 576 k-points, bands at 162 k-points, spin-polarised): 41 s on 16 vCPUs (AMD EPYC).", "Our DFT code, r²SCAN single point with density of states (10 atoms, 162 k-points, 1,296-point k-mesh for the density of states, spin-polarised): 22 s on 16 vCPUs (AMD EPYC).", "Our DFT code, r²SCAN+SOC single point with density of states (10 atoms, 162 k-points, 1,296-point k-mesh for the density of states): 48 s on 16 vCPUs (AMD EPYC).", "Together these used 9.1 vCPU-hours."]}}